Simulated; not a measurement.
{"formula": "Cs2MgSe2", "space_group": "Ibam", "property": "refractive index and optical absorption", "method": {"name": "r²SCAN+rVV10 by independent particles, moved to HSE06's gap, without excitons, local fields, phonons or spin–orbit coupling", "program": "dft", "known_error": "In our tests on 54 crystals with direct gaps over 1.2 eV, it missed the refractive index measured below the gap by 3% on average, while Abbe numbers were about a quarter too high, and absorption near the edge was often only half the measured."}, "notes": ["The onsets share the error of HSE06's gap. In our tests on 150 semiconductors to which it gave 1 to 4 eV, HSE06 missed the measured gap by 0.3 eV on average, and was up to about 1 eV too narrow in ionic ones.", "The remaining notes are on the crystal's structure and ground state.", "The gap in r²SCAN+rVV10 is typically 20 to 30% too narrow, by our tests."], "structure": {"cell": {"a": 7.577, "b": 14.327, "c": 6.742}, "sites": [["Cs", "8j", 0.1575, 0.3505, 0], ["Mg", "4a", 0, 0, 0.25], ["Se", "8j", 0.1822, 0.0981, 0]], "relaxed_in": "r²SCAN+rVV10", "starting_structure": "a calculated one, made by putting other elements into a structure from the Materials Project or the Crystallography Open Database and relaxing it with the learned potential PET-OMat"}, "values": {"refractive_index_at_long_wavelengths": 1.97, "electronic_permittivity": 3.89, "refractive_index_at_589_nm": 2.05, "refractive_index_at_589_nm_by_polarisation": {"along a": 2.04, "along b": 2.04, "along c": 2.07}, "birefringence_at_long_wavelengths": 0.031, "birefringence_at_589_nm": 0.039, "abbe_number": 17, "onset_of_direct_absorption_at_1_per_μm_eV": 3.77, "onset_above_band_gap_eV": 0.45, "onset_of_direct_absorption_at_10_per_μm_eV": 4.36, "direct_absorption_at_589_nm_per_μm": 0, "efficiency_of_an_ideal_solar_cell_0.5_μm_thick_by_direct_absorption_percent": 0.3}, "ground_state": {"method": "r²SCAN+rVV10", "program": "dft", "energy_above_hull_meV_per_atom": 0, "magnetic_order": "none"}, "notes_on_the_results": {"notes": ["Every transition is moved up by 0.45 eV, which makes the least direct gap 3.62 eV, as in HSE06. The band gap in HSE06 is 3.32 eV, and without phonons nothing is absorbed between the two.", "The transition across r²SCAN+rVV10's least direct gap, at Γ, is forbidden or nearly so: its Kane energy 2|p|²/m is under 0.01 eV. The first transition at that point whose mean Kane energy is 1 eV or more lies 0.16 eV higher.", "The polarisations' onsets lie close together: their spread, from where one reaches 1 per μm to where all do, is 0.05 eV.", "Up to 11 eV, the mean ε₂, smoothed by 0.1 eV, has a peak of 6.1 at 5.8 eV."]}, "run_times": {"this_property": ["HSE06 single point with band energies (10 atoms, 32 k-points, bands at 3 k-points): 21 s on 16 vCPUs (Intel Xeon).", "r²SCAN+rVV10 single point with independent-particle optics (10 atoms, 48 k-points, 123 bands, k·p interpolation between the k-points): 2.2 min on 4 vCPUs (Intel Xeon).", "r²SCAN+rVV10 single point with independent-particle optics (10 atoms, 48 k-points, 1 k-point for the optics, 25 empty bands): 48 s on 4 vCPUs (Intel Xeon).", "Together these used 18 vCPU-minutes."]}}